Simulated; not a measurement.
{"formula": "Cs5CuP2", "space_group": "P6_3/mmc", "property": "relaxed structure and formation energy", "method": {"name": "r²SCAN+rVV10", "program": "dft"}, "notes": ["A learned potential took the relaxation's first steps, and DFT finished it. No distortion of lower symmetry was looked for, except any that an order of spins or orbitals brings, so the crystal may be unstable against one.", "The hull is built from a list of measured and predicted phases of these elements, in the same method. Most of those were relaxed by a learned potential and then loosely by DFT, which in a few left the potential's cell as it was.", "In our tests the cohesive energies of 22 transition metals missed by 0.4 eV per atom on average, and a compound carries its elements' errors in proportion.", "A label such as Cs1 counts that element's sites, in the structure's order.", "The formation energy is relative to bcc Cs, fcc Cu and black P (measured enthalpies usually start from red P or else from white P, which lies higher).", "Our list of phases has no other structure of this formula, so none was compared."], "caution": "Some of these results are doubtful; see the notes after them.", "values": {"formation_energy_eV_per_atom": -0.393, "energy_above_hull_meV_per_atom": 0, "cohesive_energy_eV_per_atom": 2.28, "band_gap_eV": 0.23, "gap_is_direct": false, "least_direct_gap_eV": 0.61, "density_g_per_cm3": 4.28, "volume_Å3_per_atom": 38.33, "magnetic_order": "none", "dimensions_of_bonding": 3, "is_polar": false, "nearest_neighbours_Å": {"Cu–P": 2.22, "Cs–P": 3.49, "Cs–Cu": 3.52}, "neighbours": {"Cs1": "3 Cu at 3.52 Å and 8 Cs (2 at 3.82 and 6 at 4.02 Å)", "Cs2": "3 P at 3.53 Å, 7 Cs (1 at 3.90, 3 at 3.98 and 3 at 4.02 Å) and 3 Cu at 4.02 Å", "Cs3": "4 P (1 at 3.49 and 3 at 3.87 Å) and 1 Cs at 3.82 Å [CsP₄ tetrahedron, uneven bonds, angles 104 to 114°]", "Cu": "2 P at 2.22 Å (180° apart) and 3 Cs at 3.52 Å", "P": "1 Cu at 2.22 Å and 7 Cs (1 at 3.49, 3 at 3.53 and 3 at 3.87 Å) [distorted PCuCs₇ cube]"}, "lowest_mixture_of_other_formulas": [{"formula": "Cs3P", "space_group": "P6_3cm", "share_of_atoms": 0.5, "formation_energy_eV_per_atom": -0.35, "structure_is_by_analogy": true}, {"formula": "Cs2CuP", "space_group": "Cmcm", "share_of_atoms": 0.5, "formation_energy_eV_per_atom": -0.424, "structure_is_by_analogy": true}], "energy_above_that_mixture_meV_per_atom": -6}, "structure": {"cell": {"a": 6.096, "c": 19.053}, "sites": [["Cs", "2c", "1/3", "2/3", 0.25], ["Cs", "4e", 0, 0, 0.1476], ["Cs", "4f", "1/3", "2/3", 0.0496], ["Cu", "2d", "1/3", "2/3", 0.75], ["P", "4f", "1/3", "2/3", 0.6336]], "relaxed_in": "r²SCAN+rVV10", "before_relaxation": {"source": "a calculated one, made by putting other elements into a structure from the Materials Project or the Crystallography Open Database and relaxing it with the learned potential PET-OMat", "space_group": "P6_3/mmc", "cell": {"a": 6.2, "c": 19.508}, "sites": [["Cs", "2c", "1/3", "2/3", 0.25], ["Cs", "4e", 0, 0, 0.1472], ["Cs", "4f", "1/3", "2/3", 0.0477], ["Cu", "2d", "1/3", "2/3", 0.75], ["P", "4f", "1/3", "2/3", 0.6344]]}}, "notes_on_the_results": {"notes": ["With a gap as narrow as this crystal's, r²SCAN+rVV10 can put the wrong valley lowest, as it does in Ge.", "The relaxed crystal is itself among the listed phases, one from Alexandria.", "No moments survive from a start with parallel spins.", "The band gap is indirect, from M to Γ. The least direct gap lies at Γ.", "In r²SCAN+rVV10, a gap as narrow as this crystal's is often half the real one, or less."], "on_the_method": {"known_error": "On compounds with a large volume per atom in our tests, it missed measured formation enthalpies by 0.06 eV per atom and volumes by 1.7% on average. Its competing phases and elements may have used any of our builds. Put on one zero, their energies agreed within 0.13 meV per atom in nine of ten, but about one magnetic run in fifty ended in another state."}}, "run_times": {"relaxation_and_ground_state": ["The learned potential PET-MAD, first guess at the structure, which DFT may not use (16 atoms): 12 s on 4 vCPUs (AMD EPYC).", "r²SCAN+rVV10 single point, 4 runs (16 atoms): from 21 s (32 k-points, light settings) to 30 s (32 k-points, spin-polarised) on 4 vCPUs (Intel Xeon), summing to 99 s.", "r²SCAN+rVV10 relaxation, 2 runs (16 atoms): 10 s (72 k-points, 2 steps) and 13 s (50 k-points, 6 steps) on 16 vCPUs (AMD EPYC).", "r²SCAN+rVV10 single point with band energies, 3 runs (16 atoms, 50 k-points): from 6 s (bands at 10 k-points) to 9 s (bands at 44 k-points) on 16 vCPUs (AMD EPYC), summing to 22 s.", "Together these used 19 vCPU-minutes."]}}